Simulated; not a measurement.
{"formula": "Bi(NO3)(SeO3)", "space_group": "C2/c", "property": "refractive index and optical absorption", "method": {"name": "r²SCAN+rVV10 by independent particles, moved to HSE06's gap, without excitons, local fields, phonons or spin–orbit coupling", "program": "dft", "known_error": "In our tests on 54 crystals with direct gaps over 1.2 eV, it missed the refractive index measured below the gap by 3% on average, while Abbe numbers were about a quarter too high, and absorption near the edge was often only half the measured."}, "notes": ["Local fields would lower the index and the absorption most for light polarised perpendicular to its layers. In our tests on four layered semiconductors, that index less the one within the layers was 0.2 to 0.6 too high, so a large birefringence may be half the real one, and a small one many times too small or of the wrong sign. If p, d or f levels of Bi form a band edge, spin–orbit coupling mixes them, which can brighten a weak or forbidden transition, though not one that parity forbids, and can shrink the spread between polarisations.", "The nitrate ion also absorbs light near 4.1 eV, by an excitation within the ion, which a band gap leaves out (in water at 303 nm: Holliman et al., 2017, Sci. Rep. 7, 11105).", "The onsets share the error of HSE06's gap. In our tests on 56 compounds of Tl, Pb or Bi, HSE06 without spin–orbit coupling missed the measured gap by 0.5 eV on average, and was usually too wide.", "Coordinates of k are in the reciprocal axes of the conventional cell.", "The remaining notes are on the crystal's structure and ground state.", "Without spin–orbit coupling, a wide gap in r²SCAN+rVV10 of an oxide of Bi is typically within about 10% of the measured edge of absorption.", "With spin–orbit coupling a gap in r²SCAN+rVV10 is usually too narrow, so it needn't be nearer the real one than the gap without."], "caution": "Some of these results are doubtful; see the notes after them.", "structure": {"cell": {"a": 15.289, "b": 4.907, "c": 14.026, "beta": 112.85}, "sites": [["Bi", "8f", 0.1932, 0.161, 0.1022], ["N", "8f", 0.0555, 0.3443, 0.597], ["Se", "8f", 0.1342, 0.1175, 0.3289], ["O", "8f", 0.0068, 0.1439, 0.596], ["O", "8f", 0.0391, 0.4245, 0.1223], ["O", "8f", 0.1265, 0.3182, 0.57], ["O", "8f", 0.1704, 0.4452, 0.3436], ["O", "8f", 0.1977, 0.0253, 0.7631], ["O", "8f", 0.2038, 0.0369, 0.9433]], "relaxed_in": "r²SCAN+rVV10", "starting_structure": "a calculated one from the Open Quantum Materials Database"}, "values": {"refractive_index_at_long_wavelengths": 1.97, "electronic_permittivity": 3.89, "refractive_index_at_589_nm": 2.02, "refractive_index_at_589_nm_by_polarisation": {"at 56° from a": 1.89, "at 33° from c": 2.04, "along b": 2.12}, "birefringence_at_long_wavelengths": 0.218, "birefringence_at_589_nm": 0.234, "abbe_number": 29, "onset_of_direct_absorption_at_1_per_μm_eV": 4.61, "onset_above_band_gap_eV": 0.15, "onset_of_direct_absorption_at_10_per_μm_eV": 5.18, "direct_absorption_at_589_nm_per_μm": 0, "efficiency_of_an_ideal_solar_cell_0.5_μm_thick_by_direct_absorption_percent": 0.0}, "ground_state": {"method": "r²SCAN+rVV10", "program": "dft", "energy_above_hull_meV_per_atom": 0, "magnetic_order": "none"}, "notes_on_the_results": {"notes": ["Every transition is moved up by 1.05 eV, which makes the least direct gap 4.52 eV, as in HSE06. The band gap in HSE06 is 4.46 eV, and without phonons nothing is absorbed between the two.", "The transition across r²SCAN+rVV10's least direct gap, at a point near k = (0.5, 0, −0.53), is weak: its Kane energy 2|p|²/m is 0.05 eV, as a mean over polarisations. The first transition at that point whose mean Kane energy is 1 eV or more lies 1.46 eV higher.", "Some polarisation reaches 1 per μm at 4.55 eV, and at 4.79 eV all of them do, a spread of 0.25 eV. The first polarisation lies at 44° from a and the last at 15° from c, 84° apart.", "Up to 12 eV, the mean ε₂, smoothed by 0.1 eV, has peaks of 7.6 at 6.8 eV, 2.6 at 10.5 eV and 2.2 at 11.6 eV.", "Spin–orbit coupling, which is left out, narrows the least direct gap by 0.19 eV, and may move the onsets by as much.", "The remaining notes are on the crystal's structure and ground state.", "The ground state's band edges weren't searched for again with spin–orbit coupling, so its gap with that may be too wide."]}, "run_times": {"this_property": ["HSE06 single point with band energies (36 atoms, 16 k-points, bands at 4 k-points): 41 s on 16 vCPUs (AMD EPYC).", "r²SCAN+rVV10 single point with independent-particle optics (36 atoms, 36 k-points, 249 bands, k·p interpolation between the k-points): 38 s on 16 vCPUs (AMD EPYC).", "r²SCAN+rVV10 single point with independent-particle optics (36 atoms, 36 k-points, 1 k-point for the optics, 56 empty bands): 31 s on 16 vCPUs (AMD EPYC).", "Together these used 29 vCPU-minutes."]}}